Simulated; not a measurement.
{"about": "The threshold displacement energy is the least kinetic energy that one atom of a crystal has to be given for a defect to be left behind. It decides which ions and electrons damage the crystal in plasma etching, ion implantation and electron microscopy, and it depends strongly on the direction of the kick.", "case": "Sb, bonded to 4 Al, in AlSb (zinc blende structure), kicked in one direction (about 3° off [1 1 1], 68° from pointing at a bonded neighbour)", "series": ["Displacing Sb, bonded to 4 Al, in AlSb (zinc blende structure), as the kick's direction (indexed in cubic axes) changes", "Displacing an atom X, bonded to 4 A, in crystals AX of the zinc blende structure, with the kick's direction fixed (about 3° off [1 1 1], 68° from pointing at a bonded neighbour), as the crystal changes"], "method": "Born–Oppenheimer molecular dynamics in r²SCAN, in VASP (plane waves to 300 eV, the PAW files Al, Sb, one mean-value k-point, no spin, and Gaussian smearing of 0.1 eV), in a cell of 144 atoms at the lattice constants of r²SCAN. One atom of the relaxed crystal is given the kick, and our own velocity Verlet integrator moves the atoms on VASP's forces. Friction on the half of the atoms that lie farthest from the kick stands in for the rest of the crystal. A trajectory ends once every atom is back on a site of its own element, though not necessarily its first one, or once the damage has stopped changing. What is left is then relaxed, and counts as damage if an atom is still out of place and the cell lies over 0.5 eV above the perfect one. The kick is raised in strides of 20%, or more while no atom gets far, and the first stride that leaves damage is halved. Where an atom first went over 1.8 bonds and came back, at under two thirds of the threshold, the kicks 9.5% on either side are tried too.", "limits": "The nuclei are classical and start at rest, with no thermal or zero-point motion, which would blur the threshold. The electrons stay in their lowest state without spin, so excited states and doping play no part. The cell as a whole is neutral, though a vacancy and an interstitial in it can take opposite charges. Damage counts as lasting if it's still there at the end, however small the barrier to its healing, so much of it may not survive at room temperature. A stronger kick doesn't always leave more damage, and a narrow window of damage can be missed between the kicks that were tried, or below them.", "tests_of_the_method": "The cell's size, the friction and the rules for ending a trajectory were tested without DFT, on 180 thresholds in eight classical models of Si, diamond, SiC, GaN, CdTe, quartz and MgO, against longer runs in cells of about 4,000 atoms with no friction, and with the damage relaxed in both. Of the thresholds for any damage, 60% were the same and 86% within 20%, but 8% differed by over a factor of 1.5, and those for a vacancy and an interstitial did about as well. In the same models a search in steps of 9.5% found a lower window of damage in a tenth of the cases, a median 30% lower. The PAW files' errors at short range are from two free atoms' energy in r²SCAN, in VASP at 400 eV, less that with all electrons, in PySCF. Of 24 relaxed vacancy–interstitial pairs that were drawn at random (in Al2O3, AlN, GaAs, Ge, MgO, Si3N4, SiC, SiGe, SiO2), and run for 0.5 ps at about 250 K, 24 lasted. ", "lab_check": "In tetrahedral semiconductors this method passed its check against measurements. It sets r²SCAN's least threshold for a vacancy and an interstitial, over 10 to 16 directions, against one study's least threshold for each atom, as measured by irradiation with electrons: Si in Si, 10.4 against 12.9 eV (−19%, Loferski and Rappaport, Phys. Rev. 111, 432 (1958)); Ge in Ge, 9.52 against 14.5 eV (−34%, Loferski and Rappaport, Phys. Rev. 111, 432 (1958)); C in diamond, 31.1 against 35 eV (−11%, Phys. Rev. B 14, 3690 (1976)); C in SiC (3C), 18 against 21 eV (−14%, Limoge, C. R. Physique 9, 370 (2008)); As in GaAs, 10.4 against 10 eV (+4%, Barry et al., IEEE Trans. Nucl. Sci. 37, 1726 (1990)); P in InP, 10.4 against 8 eV (+30%, Massarani and Bourgoin, Phys. Rev. B 34, 2470 (1986)); Ga in GaN, 23.7 against 19 eV (+25%, IEEE Trans. Nucl. Sci. (2002)). The median error is 19%, against a pass mark of 25%. Of the 13 pairs whose measured values differ by a factor of 1.5 or more, 11 are in the right order, against a mark of 80%, and the error in their log ratios is 32% of those ratios' size, against a mark of 50%. Our rule for an empty site was changed after InP's first results had been seen. That is 7 of the 14 atoms that were planned, and the rest were left out for their cost and their little use in chips. Indium in InP wasn't among them, as its two measurements disagree (3 to 4 eV, and 6.7), but our 10.4 eV is at least 55% over both, and with 6.7 the pairs' order would just miss its mark. Our damage may be among any element and has to last only a picosecond or less, whereas a measurement is put down to one element, and sees only defects that last far longer.", "crystal_in_r²SCAN": {"name": "AlSb (zinc blende structure)", "axes_in_which_directions_are_indexed_Å": {"a": [6.181, 0.0, 0.0], "b": [0.0, 6.181, 0.0], "c": [0.0, 0.0, 6.181]}, "volume_per_atom_Å³": 29.52, "masses_Da": {"Al": 26.98, "Sb": 121.76}, "shortest_distance_between_the_supercell's_images_Å": 18.0, "the_struck_atom's_bonds_Å": {"Al": [2.68, 2.68, 2.68, 2.68]}, "the_struck_atom's_Bader_charge": -1.7, "mean_Bader_charges": {"Al": 1.7, "Sb": -1.7}}, "direction": {"name": "about 3° off [1 1 1], 68° from pointing at a bonded neighbour", "unit_vector": [0.613, 0.577, 0.539], "atoms_near_its_line": [{"element": "Al", "ahead_Å": 0.78, "aside_Å": 2.56}, {"element": "Al", "ahead_Å": 0.89, "aside_Å": 2.52}, {"element": "Al", "ahead_Å": 1.01, "aside_Å": 2.48}, {"element": "Sb", "ahead_Å": 3.56, "aside_Å": 2.53}, {"element": "Sb", "ahead_Å": 3.68, "aside_Å": 2.36}, {"element": "Al", "ahead_Å": 4.46, "aside_Å": 2.53}, {"element": "Al", "ahead_Å": 4.57, "aside_Å": 2.32}]}, "threshold_displacement_energy_in_r²SCAN": {"for_any_lasting_damage": {"eV": 12.5, "between_eV": [11.9, 13.1]}, "for_a_vacancy_and_an_interstitial": {"eV": 12.5, "between_eV": [11.9, 13.1]}, "about": "Each is the middle of the two kicks that it lies between. The second needs an empty site: one that is left over when as many sites as possible are each given an atom of their own, within 0.8 of their shortest bond, or 0.65 for an atom of another element that has a nearer site. The second is usually sought up to three times the first, or 153 eV. The first also counts switched bonds and swapped atoms, if they cost over 0.5 eV. Either counts damage among any of the crystal's elements, and not only the struck one."}, "kicks_tried_in_r²SCAN": [{"kick_eV": 6.91, "outcome": "no damage: the crystal healed", "farthest_move_of_the_struck_atom_Å": 2.35, "most_kinetic_energy_of_another_atom_eV": 1.4, "fs": 336, "steps": 74, "drift_in_energy_as_percent_of_the_kick": -0.2}, {"kick_eV": 8.29, "outcome": "no damage: the crystal healed", "farthest_move_of_the_struck_atom_Å": 2.62, "most_kinetic_energy_of_another_atom_eV": 1.5, "fs": 358, "steps": 80, "drift_in_energy_as_percent_of_the_kick": 0.1}, {"kick_eV": 9.95, "outcome": "no damage: the crystal healed", "farthest_move_of_the_struck_atom_Å": 2.96, "most_kinetic_energy_of_another_atom_eV": 2.1, "fs": 559, "steps": 129, "drift_in_energy_as_percent_of_the_kick": -0.1}, {"kick_eV": 11.9, "outcome": "no damage: the crystal healed", "farthest_move_of_the_struck_atom_Å": 3.6, "most_kinetic_energy_of_another_atom_eV": 1.3, "fs": 491, "steps": 111, "drift_in_energy_as_percent_of_the_kick": -0.2}, {"kick_eV": 13.1, "outcome": "damage (empty sites: 1 Al; atoms between sites or sharing one: 1 Sb; atoms on another element's site: 1 Al)", "farthest_move_of_the_struck_atom_Å": 5.56, "most_kinetic_energy_of_another_atom_eV": 0.6, "stored_energy_eV": 6.67, "fs": 907, "steps": 197, "drift_in_energy_as_percent_of_the_kick": -0.4}, {"kick_eV": 14.3, "outcome": "damage with no empty site (atoms on another element's site: 1 Al and 1 Sb)", "farthest_move_of_the_struck_atom_Å": 5.89, "most_kinetic_energy_of_another_atom_eV": 0.8, "stored_energy_eV": 3.97, "fs": 1428, "steps": 305, "drift_in_energy_as_percent_of_the_kick": -0.3}], "course_of_the_weakest_damaging_kick_in_r²SCAN": {"kick_eV": 13.1, "columns": ["fs", "the struck atom's distance from its site, Å", "its kinetic energy, eV", "the cell's potential energy, eV"], "rows": [[7.68, 0.35, 12.69, 0.41], [10.18, 0.46, 12.45, 0.64], [15.28, 0.68, 11.9, 1.15], [23.14, 1.02, 11.07, 1.89], [34.1, 1.47, 9.91, 2.99], [52.11, 2.13, 7.18, 5.66], [79.61, 2.9, 3.08, 8.57], [113.7, 3.5, 1.32, 9.37], [172.14, 4.11, 0.36, 11.18], [254.92, 4.45, 0.22, 10.93], [386.4, 4.97, 0.31, 9.12], [576.32, 4.85, 0.21, 9.56], [863.64, 5.54, 0.11, 9.16]], "highest_potential_energy": {"eV": 11.25, "as_percent_of_the_kick": 86, "fs": 216.0, "the_struck_atom's_distance_from_its_site_Å": 4.35}, "most_kinetic_energy_of_another_atom": {"element": "Sb", "eV": 0.65, "fs": 108.8}, "closest_approaches_Å": {"Al–Al": 2.3, "Al–Sb": 2.36, "Sb–Sb": 2.53}, "error_of_the_PAW_files_for_two_free_atoms_that_close_as_percent_of_the_kick": "No two atoms came within the range that was tested."}, "what_it_leaves_in_r²SCAN": {"kick_eV": 13.1, "the_struck_atom_ends": "between sites, 5.2 Å from its start", "empty_sites": [{"element": "Al", "from_the_struck_atom's_site_Å": 2.68}], "atoms_out_of_place": 2, "those_atoms": [{"atom": "the struck Sb (number 1)", "moved_Å": 5.24, "nearest_site": "Al", "from_that_site_Å": 2.5, "from_the_nearest_empty_site_or_its_periodic_image_Å": 4.89, "neighbours_Å": [["Al", 2.78], ["Al", 2.79], ["Al", 2.96], ["Al", 3.01], ["Sb", 3.02], ["Sb", 3.11], ["Sb", 3.13], ["Sb", 3.21]]}, {"atom": "another Al (number 78)", "moved_Å": 2.84, "nearest_site": "Sb", "from_that_site_Å": 0.17, "from_the_nearest_empty_site_or_its_periodic_image_Å": 2.84, "neighbours_Å": [["Al", 2.53], ["Al", 2.53], ["Al", 2.53]]}], "atoms_that_took_a_like_atom's_site": 0, "stored_energy_eV": 6.67, "stored_as_percent_of_the_kick": 51}, "energies_by_method": {"about": "Single points in VASP, without spin, on the r²SCAN structures from the kick of 13.1 eV, each less the perfect cell's energy in the same method. They show how far the methods agree on the energies behind the threshold, and aren't thresholds themselves.", "potential_energy_of_its_highest_frame": {"r²SCAN": {"eV": 11.25}, "PBEsol": {"eV": 9.47, "percent_over_r²SCAN": -15.8}, "RPBE": {"eV": 9.86, "percent_over_r²SCAN": -12.3}, "HSE06": {"eV": 11.75, "percent_over_r²SCAN": 4.5}, "with_other_settings": {"r²SCAN on four k-points": {"eV": 11.17, "percent_over_r²SCAN": -0.7}}, "the_methods_agree_on_its_sign": true}, "energy_stored_in_the_relaxed_damage": {"r²SCAN": {"eV": 6.67}, "PBEsol": {"eV": 5.51, "percent_over_r²SCAN": -17.4}, "RPBE": {"eV": 5.64, "percent_over_r²SCAN": -15.5}, "HSE06": {"eV": 6.97, "percent_over_r²SCAN": 4.6}, "with_other_settings": {"r²SCAN on four k-points": {"eV": 6.66, "percent_over_r²SCAN": -0.1}}, "the_methods_agree_on_its_sign": true}, "spin": "In r²SCAN, a start from parallel moments on the atoms around the damage finds no lower state with spin."}, "projectiles_from_r²SCAN's_threshold_for_any_damage": {"about": "The least energy with which each could hand a free atom of this element 12.5 eV, in one head-on collision. These aren't a real ion's thresholds: it loses energy on its way in and pushes on several atoms at once, but in a compound can hand on more by way of another element's atom.", "ions_eV": {"H": 384.0, "He": 101.0, "B": 41.7, "F": 26.8, "Ar": 16.8, "As": 13.3, "Xe": 12.5}, "electron_keV": 474.0}, "structures": {"about": "Lengths are in Å, positions are Cartesian, and atoms are counted from 0.", "primitive_cell": {"symbols": ["Al", "Sb"], "cell": [[0.0, 3.0907, 3.0907], [3.0907, 0.0, 3.0907], [3.0907, 3.0907, 0.0]], "positions": [[0.0, 0.0, 0.0], [1.5453, 1.5453, 1.5453]]}, "struck_atom_of_the_primitive_cell": 1, "supercell_in_primitive_vectors": [[-5, 2, 2], [-2, 5, -1], [2, 1, -5]], "struck_atom_of_the_supercell": {"number": 1, "starts_at": [16.999, -10.817, -1.545]}, "supercell_after_the_kick_of_13.1_eV": {"symbols": ["Al", "Sb", "Al", "Sb", "Al", "Sb", "Al", "Sb", "Al", "Sb", "Al", "Sb", "Al", "Sb", "Al", "Sb", "Al", "Sb", "Al", "Sb", "Al", "Sb", "Al", "Sb", "Al", "Sb", "Al", "Sb", "Al", "Sb", "Al", "Sb", "Al", "Sb", "Al", "Sb", "Al", "Sb", "Al", "Sb", "Al", "Sb", "Al", "Sb", "Al", "Sb", "Al", "Sb", "Al", "Sb", "Al", "Sb", "Al", "Sb", "Al", "Sb", "Al", "Sb", "Al", "Sb", "Al", "Sb", "Al", "Sb", "Al", "Sb", "Al", "Sb", "Al", "Sb", "Al", "Sb", "Al", "Sb", "Al", "Sb", "Al", "Sb", "Al", "Sb", "Al", "Sb", "Al", "Sb", "Al", "Sb", "Al", "Sb", "Al", "Sb", "Al", "Sb", "Al", "Sb", "Al", "Sb", "Al", "Sb", "Al", "Sb", "Al", "Sb", "Al", "Sb", "Al", "Sb", "Al", "Sb", "Al", "Sb", "Al", "Sb", "Al", "Sb", "Al", "Sb", "Al", "Sb", "Al", "Sb", "Al", "Sb", "Al", "Sb", "Al", "Sb", "Al", "Sb", "Al", "Sb", "Al", "Sb", "Al", "Sb", "Al", "Sb", "Al", "Sb", "Al", "Sb", "Al", "Sb", "Al", "Sb"], "cell": [[12.3627, -9.272, -9.272], [12.3627, -9.272, 9.272], [-12.3627, -9.272, 9.272]], "positions": [[15.4, -12.29, -3.03], [19.79, -7.69, 1.6], [15.46, -15.44, 0.0], [16.98, -13.93, 1.6], [15.45, -18.54, 3.09], [17.0, -17.01, 4.65], [18.53, -15.47, 3.1], [20.08, -13.92, 4.64], [15.44, -21.65, 6.16], [16.99, -20.11, 7.71], [9.27, -9.25, -6.17], [10.83, -7.73, -4.62], [9.29, -12.32, -3.05], [10.87, -10.8, -1.53], [12.44, -9.2, -3.03], [14.13, -7.91, -1.42], [9.28, -15.45, 0.02], [10.83, -13.89, 1.53], [12.44, -12.3, 0.06], [14.13, -10.69, 1.36], [9.24, -18.58, 3.1], [10.8, -17.02, 4.62], [12.34, -15.46, 3.08], [13.88, -13.93, 4.64], [15.31, -12.38, 3.01], [16.84, -10.96, 4.72], [9.22, -21.65, 6.17], [10.85, -20.14, 7.67], [12.37, -18.54, 6.15], [13.91, -17.02, 7.72], [15.44, -15.46, 6.17], [16.99, -13.93, 7.74], [9.24, -24.71, 9.24], [10.8, -23.18, 10.8], [6.18, -9.27, -3.08], [7.73, -7.73, -1.54], [3.09, -15.46, 0.0], [4.63, -13.9, 1.53], [6.18, -12.36, 0.0], [7.73, -10.81, 1.54], [9.3, -9.27, 0.0], [10.87, -7.74, 1.53], [3.09, -18.54, 3.11], [4.62, -16.95, 4.62], [6.17, -15.45, 3.07], [7.72, -13.9, 4.62], [9.29, -12.36, 3.09], [10.84, -10.8, 4.6], [12.46, -9.37, 2.98], [13.91, -7.74, 4.57], [6.02, -18.54, 6.26], [7.74, -16.97, 7.66], [9.32, -15.4, 6.15], [10.85, -13.9, 7.72], [12.37, -12.34, 6.16], [13.89, -10.81, 7.74], [6.01, -21.57, 9.27], [7.74, -20.16, 10.84], [9.34, -18.59, 9.22], [10.87, -16.99, 10.82], [0.01, -12.39, -0.01], [1.55, -10.83, 1.53], [3.1, -9.28, -0.01], [4.63, -7.73, 1.54], [6.19, -6.19, 0.01], [7.72, -4.64, 1.57], [-0.02, -15.46, 3.08], [1.52, -13.9, 4.61], [3.09, -12.37, 3.08], [4.63, -10.8, 4.61], [6.19, -9.26, 3.08], [7.72, -7.7, 4.63], [2.96, -15.53, 6.17], [4.5, -13.82, 7.6], [6.18, -12.33, 6.14], [7.73, -10.81, 7.7], [9.29, -9.26, 6.15], [10.81, -7.71, 7.71], [4.68, -20.2, 7.61], [4.45, -17.28, 10.54], [6.0, -15.35, 9.09], [7.71, -13.85, 10.8], [9.3, -12.33, 9.21], [10.79, -10.81, 10.81], [5.99, -18.74, 12.46], [7.71, -17.02, 13.97], [0.05, -6.16, -0.02], [1.55, -4.63, 1.56], [3.09, -3.08, 0.0], [4.64, -1.55, 1.56], [-3.04, -12.38, 3.15], [-1.5, -10.82, 4.65], [0.05, -9.28, 3.11], [1.56, -7.72, 4.64], [3.11, -6.17, 3.1], [4.6, -4.6, 4.67], [-3.08, -15.45, 6.19], [-1.52, -13.95, 7.75], [0.01, -12.39, 6.21], [1.53, -10.81, 7.73], [3.1, -9.27, 6.19], [4.64, -7.72, 7.73], [6.17, -6.15, 6.18], [7.67, -4.58, 7.77], [0.1, -15.57, 9.17], [1.55, -13.97, 10.79], [3.05, -12.35, 9.3], [4.64, -10.81, 10.81], [6.19, -9.26, 9.27], [7.73, -7.72, 10.82], [3.15, -15.54, 12.27], [4.61, -13.95, 13.87], [6.14, -12.34, 12.41], [7.74, -10.81, 13.92], [3.04, -18.51, 15.47], [4.64, -17.01, 17.0], [-0.02, 0.02, 0.0], [1.54, 1.54, 1.55], [-2.99, -6.1, 3.17], [-1.48, -4.57, 4.7], [0.01, -3.05, 3.07], [1.51, -1.52, 4.63], [-6.18, -12.4, 6.21], [-4.64, -10.84, 7.74], [-3.05, -9.34, 6.21], [-1.56, -7.73, 7.73], [0.02, -6.19, 6.22], [1.52, -4.64, 7.75], [-3.08, -12.4, 9.28], [-1.55, -10.83, 10.82], [-0.01, -9.27, 9.28], [1.54, -7.73, 10.81], [-3.06, -15.48, 12.33], [-1.57, -13.91, 13.9], [0.0, -12.4, 12.34], [1.54, -10.84, 13.88], [0.01, -15.46, 15.41], [1.55, -13.93, 16.98], [-6.22, -6.14, 6.21], [-4.62, -4.63, 7.73], [-6.18, -9.28, 9.29], [-4.63, -7.73, 10.82], [-6.19, -12.36, 12.4], [-4.69, -10.77, 13.96]]}}, "run_times": ["r²SCAN relaxation of the crystal's own cell in VASP (2 atoms): 74 s on 16 vCPUs (Intel Xeon).", "r²SCAN relaxation in VASP (144 atoms): 1,142 s on 32 vCPUs (AMD EPYC).", "a leg of a r²SCAN trajectory in VASP, 13 runs (144 atoms): 557 to 3,842 s each on 32 vCPUs (AMD EPYC, Intel Xeon).", "r²SCAN relaxation after a trajectory, in VASP, 2 runs (144 atoms): 716 to 1,008 s each on 32 vCPUs (AMD EPYC, Intel Xeon).", "single points in VASP (r²SCAN, PBEsol, RPBE), 3 runs (144 atoms): 152 to 275 s each on 32 vCPUs (AMD EPYC, Intel Xeon).", "single point in VASP (r²SCAN), 4 runs (144 atoms): 191 to 522 s each on 32 vCPUs (AMD EPYC, Intel Xeon).", "single points in VASP (r²SCAN, HSE06), 3 runs (144 atoms): 1,514 to 2,493 s each on 32 vCPUs (Intel Xeon).", "r²SCAN single point in VASP, with Bader's charges by critic2 (144 atoms): 187 s on 32 vCPUs (AMD EPYC)."]}